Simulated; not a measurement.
{"formula": "C22H16N2O12", "space_group": "P-1", "property": "refractive index and optical absorption", "method": {"name": "r²SCAN+rVV10 by independent particles, moved to HSE06's gap, without excitons, local fields, phonons or spin–orbit coupling", "program": "dft", "known_error": "In our tests on three crystals of molecules or rare-gas atoms the refractive index was 6 to 9% too high, partly because their relaxed cells are denser than the measured ones."}, "notes": ["Local fields, which are strong in a molecule or a molecular ion, would lower the index most along its bonds, and can halve the birefringence, though they hardly changed a carbonate's.", "The onsets rest on HSE06's gap, which is too narrow in such crystals, and leave out excitons, which lower a real edge and so take back much of that error, or reverse it. In our two tests, that gap lay 0.3 and 0.4 eV above the measured edge of absorption.", "Coordinates of k are in the reciprocal axes of the conventional cell.", "The remaining notes are on the crystal's structure and ground state.", "In a crystal of molecules, the gap in r²SCAN+rVV10 was typically 35 to 45% narrower than by G₀W₀ in our tests."], "structure": {"cell": {"a": 7.086, "b": 7.373, "c": 9.874, "alpha": 71.28, "beta": 85.63, "gamma": 76.25}, "sites": [["C", "2i", 0.0211, 0.0613, 0.1197], ["C", "2i", 0.0713, 0.0951, 0.2552], ["C", "2i", 0.0954, 0.8082, 0.9975], ["C", "2i", 0.11, 0.8749, 0.1122], ["C", "2i", 0.2136, 0.6026, 0.0125], ["C", "2i", 0.2335, 0.4024, 0.4872], ["C", "2i", 0.2798, 0.1999, 0.5499], ["C", "2i", 0.2801, 0.5198, 0.5578], ["C", "2i", 0.3739, 0.1186, 0.6821], ["C", "2i", 0.4156, 0.2416, 0.7502], ["C", "2i", 0.4332, 0.9008, 0.7426], ["H", "2i", 0.0583, 0.628, 0.8248], ["H", "2i", 0.1645, 0.467, 0.3834], ["H", "2i", 0.1976, 0.7753, 0.2024], ["H", "2i", 0.2444, 0.1036, 0.4972], ["H", "2i", 0.2498, 0.6788, 0.5173], ["H", "2i", 0.4006, 0.5299, 0.7338], ["H", "2i", 0.4139, 0.3192, 0.119], ["H", "2i", 0.4841, 0.1918, 0.854], ["O", "2i", 0.0321, 0.2735, 0.2625], ["O", "2i", 0.1552, 0.9557, 0.3529], ["O", "2i", 0.1885, 0.5139, 0.9275], ["O", "2i", 0.3357, 0.5254, 0.1125], ["O", "2i", 0.3885, 0.7977, 0.6803], ["O", "2i", 0.4657, 0.1664, 0.1394], ["N", "2i", 0.3687, 0.4358, 0.6857]], "relaxed_in": "r²SCAN+rVV10", "starting_structure": "a measured one from the Crystallography Open Database"}, "values": {"refractive_index_at_long_wavelengths": 1.77, "electronic_permittivity": 3.12, "refractive_index_at_589_nm": 1.81, "refractive_index_at_589_nm_by_polarisation": {"at 29° from a": 1.49, "at 30° from c": 1.94, "at 14° from b": 1.95}, "birefringence_at_long_wavelengths": 0.414, "birefringence_at_589_nm": 0.457, "abbe_number": 25, "onset_of_direct_absorption_at_1_per_μm_eV": 4.44, "onset_above_band_gap_eV": 0.19, "onset_of_direct_absorption_at_10_per_μm_eV": 4.84, "direct_absorption_at_589_nm_per_μm": 0, "efficiency_of_an_ideal_solar_cell_0.5_μm_thick_by_direct_absorption_percent": 0.0}, "ground_state": {"method": "r²SCAN+rVV10", "program": "dft", "energy_above_hull_meV_per_atom": 184, "magnetic_order": "none"}, "notes_on_the_results": {"notes": ["Every transition is moved up by 1.19 eV, which makes the least direct gap 4.30 eV, as in HSE06. The band gap in HSE06 is 4.25 eV, and without phonons nothing is absorbed between the two.", "The transition across r²SCAN+rVV10's least direct gap, at the zone-boundary point k = (0.5, 0.5, 0.5), is forbidden or nearly so: its Kane energy 2|p|²/m is under 0.01 eV. The first transition at that point whose mean Kane energy is 1 eV or more lies 1.16 eV higher.", "Some polarisation reaches 1 per μm at 4.40 eV, and at 4.74 eV all of them do, a spread of 0.34 eV. The first polarisation lies at 27° from b and the last at 13° from a, 83° apart.", "Up to 11 eV, the mean ε₂, smoothed by 0.1 eV, has peaks of 2.9 at 5.1 eV, 4.0 at 6.0 eV and 2.1 at 8.6 eV."]}, "run_times": {"this_property": ["HSE06 single point with band energies (52 atoms, 12 k-points, bands at 6 k-points): 25 s on 16 vCPUs (AMD EPYC).", "r²SCAN+rVV10 single point with independent-particle optics (52 atoms, 48 k-points, 213 bands, k·p interpolation between the k-points): 44 s on 16 vCPUs (AMD EPYC).", "r²SCAN+rVV10 single point with independent-particle optics (52 atoms, 48 k-points, 1 k-point for the optics, 72 empty bands): 32 s on 16 vCPUs (AMD EPYC).", "Together these used 27 vCPU-minutes."]}}